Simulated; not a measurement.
{"formula": "Cs4Ge(P2Se6)2", "space_group": "Pca2_1", "property": "relaxed structure and ground state", "method": {"name": "PBE", "program": "VASP 6.6.1", "in_general": "The crystal is relaxed with density functional theory in VASP, a plane-wave PAW code, using PBE, a GGA functional, with spin. DFT starts from a learned potential's guess (PET-MAD or PET-OMat) where that lies near the starting structure, and from the starting structure too where the guess goes far. A few collinear magnetic orders are tried wherever a moment survives, and the relaxation keeps the starting symmetry unless such an order lowers it. All this is at 0 K, for perfectly ordered crystals, without zero-point energy, spin–orbit coupling, a Hubbard U or long-range dispersion forces. VASP gives the energies, forces and stresses, and our own optimiser moves the atoms and the cell, with the stress corrected for the finite cutoff."}, "structure": {"cell": {"a": 15.42, "b": 7.792, "c": 25.419}, "sites": [["Cs", "4a", 0.0448, 0.2142, 0], ["Cs", "4a", 0.1255, 0.3006, 0.3957], ["Cs", "4a", 0.1714, 0.7136, 0.1189], ["Cs", "4a", 0.1761, 0.698, 0.7692], ["Ge", "4a", 0.0726, 0.163, 0.6914], ["P", "4a", 0.0457, 0.7433, 0.301], ["P", "4a", 0.0911, 0.2036, 0.8352], ["P", "4a", 0.0982, 0.3514, 0.5612], ["P", "4a", 0.1966, 0.1352, 0.5785], ["Se", "4a", 0.011, 0.7426, 0.0162], ["Se", "4a", 0.0522, 0.9527, 0.2357], ["Se", "4a", 0.0521, 0.494, 0.2634], ["Se", "4a", 0.0555, 0.4335, 0.6461], ["Se", "4a", 0.1059, 0.9493, 0.6264], ["Se", "4a", 0.0924, 0.9595, 0.8746], ["Se", "4a", 0.1291, 0.426, 0.8806], ["Se", "4a", 0.1396, 0.8034, 0.3605], ["Se", "4a", 0.2015, 0.2245, 0.1301], ["Se", "4a", 0.1658, 0.5683, 0.5278], ["Se", "4a", 0.1796, 0.2046, 0.7593], ["Se", "4a", 0.23, 1.0091, 0.5062]], "relaxed_in": "PBE", "starting_structure": "a measured one from the Crystallography Open Database", "before_relaxation": {"space_group": "Pca2_1", "cell": {"a": 14.327, "b": 7.62, "c": 24.63}, "sites": [["Cs", "4a", 0.0363, 0.2344, 0], ["Cs", "4a", 0.1244, 0.2697, 0.3919], ["Cs", "4a", 0.1746, 0.6824, 0.1248], ["Cs", "4a", 0.1786, 0.7171, 0.7658], ["Ge", "4a", 0.0769, 0.171, 0.6918], ["P", "4a", 0.0463, 0.7279, 0.3031], ["P", "4a", 0.0986, 0.227, 0.8364], ["P", "4a", 0.107, 0.3333, 0.557], ["P", "4a", 0.2048, 0.1121, 0.5775], ["Se", "4a", 0.016, 0.7567, 0.0166], ["Se", "4a", 0.0549, 0.942, 0.2383], ["Se", "4a", 0.0585, 0.4813, 0.2611], ["Se", "4a", 0.0685, 0.4373, 0.6419], ["Se", "4a", 0.1035, 0.9426, 0.6289], ["Se", "4a", 0.1048, 0.9812, 0.8769], ["Se", "4a", 0.1333, 0.4567, 0.8819], ["Se", "4a", 0.1405, 0.7816, 0.3674], ["Se", "4a", 0.1859, 0.1972, 0.1306], ["Se", "4a", 0.1874, 0.5293, 0.5173], ["Se", "4a", 0.1914, 0.2223, 0.7592], ["Se", "4a", 0.2369, 0.982, 0.5041]]}}, "values": {"volume_Å3_per_atom": 36.36, "density_g_per_cm3": 3.64, "formation_energy_eV_per_atom": -0.585, "band_gap_eV": 1.48, "least_direct_gap_eV": 1.48, "magnetic_order": "none"}, "measured": ["The calculation began from the structure of COD 4119043 (Morris et al., Journal of the American Chemical Society, 2012, doi:10.1021/ja309386e)."], "notes_on_the_results": {"notes": ["Relaxed Cs₄Ge(P₂Se₆)₂: space group Pca2_1, 84 atoms in the primitive cell, 36.36 Å³ per atom, 3.64 g/cm³", "Neighbours: Cs1 has 8 Se at 3.69 to 4.17 Å [2 more Se at 4.55 to 4.58 Å]. Cs2 has 9 Se at 3.73 to 4.48 Å [1 more Se at 4.65 Å]. Cs3 has 9 Se at 3.60 to 4.45 Å and 1 Ge at 4.30 Å [1 more Se at 4.79 Å]. Cs4 has 10 Se at 3.61 to 4.53 Å, 1 Ge at 4.43 Å and 1 Cs at 4.49 Å [1 more Se at 4.71 Å]. Ge has 4 Se (2 at 2.40, 1 at 2.41 and 1 at 2.42 Å) [GeSe₄ tetrahedron, angles 103 to 118°]. P1, P2, P3 and P4 have 3 Se at 2.15 to 2.36 Å and 1 P at 2.31 to 2.32 Å. Se1 has 1 P at 2.16 Å and 4 Cs (1 at 3.60, 2 at 3.73 and 1 at 4.17 Å). Se2 has 1 P at 2.33 Å, 1 Ge at 2.40 Å (P–Se–Ge 92°) and 2 Cs at 3.96 and 4.53 Å. Se3 has 1 P at 2.17 Å and 4 Cs (2 at 3.83 to 3.86 and 2 at 4.45 to 4.48 Å). Se4 and Se11 have 1 P at 2.34 to 2.36 Å, 1 Ge at 2.41 to 2.42 Å (P–Se–Ge 100 to 101°) and 2 Cs at 3.75 to 4.18 Å. Se5 has 1 P at 2.35 Å, 1 Ge at 2.40 Å (P–Se–Ge 93°) and 3 Cs (1 at 3.90, 1 at 4.16 and 1 at 4.26 Å). Se6, Se8, Se9, Se10 and Se12 have 1 P at 2.15 to 2.16 Å and 3 Cs at 3.60 to 4.10 Å. Se7 has 1 P at 2.16 Å and 4 Cs (3 at 3.61 to 3.93 and 1 at 4.48 Å). The shortest Cs–P distance is 4.00 Å.", "DFT ends in this structure from a learned potential's guess, which lay near the starting structure.", "Formation energy: −0.585 eV per atom, from bcc Cs (space group Im-3m), Ge (space group Fd-3m), black P (space group Cmce; measured enthalpies usually start from red P or else from white P, which lies higher) and trigonal Se (space group P3_121).", "Magnetism: no moments survive from a start with parallel spins.", "Band gap (PBE): 1.48 eV, direct, at Γ. The conduction bands are as low at a point near k = (0, 0.12, 0), to within 0.01 eV. Here k is in the reciprocal axes of the conventional cell."]}, "run_times": {"this_calculation": ["The learned potential PET-MAD, first guess at the structure, which DFT may not use (84 atoms): 18 s on 4 vCPUs (Intel Xeon).", "VASP, PBE single point (84 atoms, 4 k-points, spin-polarised, light settings): 42 min on 32 vCPUs (Intel Xeon).", "The learned potential PET-OMat, finite-difference Hessian to precondition DFT's relaxation, 3 runs (84 atoms): 22 to 27 s each on 4 vCPUs, summing to 73 s.", "VASP, PBE relaxation, 3 runs (84 atoms): from 51 min (4 k-points, 3 steps) to 4.0 h (4 k-points, 11 steps) on 32 vCPUs, summing to 6.0 h.", "VASP, PBE single point with band energies (84 atoms, 6 k-points, bands at 45 k-points): 1.8 h on 32 vCPUs (Intel Xeon).", "Together these used 270 vCPU-hours."]}}